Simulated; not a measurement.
{"formula": "VCoPd6", "space_group": "P4/mmm", "property": "orbital make-up of the electronic states", "method": {"name": "r²SCAN, with Löwdin's projections of the states", "program": "our DFT code", "known_error": "In our tests on 61 crystals, our DFT code and VASP agreed within 0.05 eV on a centre and 1 point on a share nine times in ten, but another choice of orbitals often changes a share by 10 to 60% of itself, and typically moves a centre by 0.1 eV, or by 0.3 for an early metal's d and 0.7 for a metal's p."}, "notes": ["Our DFT code projects the states on free atoms' orbitals, made orthogonal by Löwdin's method, and our own script averages over energy, so counts and shares are approximate.", "A shell's centre is the mean energy of the middle 80% of its filled states, over all its element's atoms, and its marks are the means around their 10% and 90% points. Its count includes its share of the bonds, so a formally empty shell has one too.", "Energies are from the Fermi level, and states are counted down to −12 eV, or −17 for V 3d. A shell may have gaps between its marks, so its centre is a mean and needn't be a level. Weight in a distant band can pull a mark far out, and the centre too.", "Densities of states are of both spins, and are converged to about 5%, except beside narrow peaks and in dips. Those at the Fermi level are averaged over about 0.1 eV, so beside a steep edge they take in its tail.", "The rest of the states lies in shells that aren't named, such as most elements' outer s, or in no orbital, as between the atoms. Most metals' empty p shells aren't projected on, so their neighbours' counts and shares take in part of that weight.", "The remaining notes are on the crystal's structure and ground state.", "r²SCAN puts the magnetic metals Cr, Fe and Co too low in energy beside many of their compounds, so one that has been made can seem unstable, most of all where that element is among its competing phases.", "r²SCAN can give a metal moments that are too large, or that the real one lacks, and can choose the wrong order."], "structure": {"cell": {"a": 3.861, "c": 7.715}, "sites": [["V", "1a", 0, 0, 0], ["Co", "1b", 0, 0, 0.5], ["Pd", "1c", 0.5, 0.5, 0], ["Pd", "1d", 0.5, 0.5, 0.5], ["Pd", "4i", 0, 0.5, 0.2472]], "relaxed_in": "r²SCAN", "starting_structure": "a calculated one from the Alexandria database"}, "values": {"filled_shells": {"V 3d": {"electrons_per_atom": 3.7, "centre_eV": -2.1, "lower_mark_eV": -4.8, "upper_mark_eV": -0.3}, "Co 3d": {"electrons_per_atom": 7.5, "centre_eV": -2.55, "lower_mark_eV": -4.6, "upper_mark_eV": -0.4}, "Pd 4d": {"electrons_per_atom": 9.3, "centre_eV": -2.96, "lower_mark_eV": -4.9, "upper_mark_eV": -0.9}}, "states_at_the_fermi_level_per_eV_per_atom": 1.02, "mean_states_per_eV_per_atom_in_ranges_from_the_fermi_level": {"−1.5 to 0 eV": 1.31, "−0.3 to 0 eV": 1.29, "0 to 0.3 eV": 0.72, "0 to 1.5 eV": 0.71}, "shares_at_the_fermi_level_percent": {"Pd 4d": 59, "V 3d": 16, "Co 3d": 16, "the rest": 9}, "states_at_the_fermi_level_per_eV_per_atom_of_its_element": {"V 3d": 1.33, "Co 3d": 1.28, "Pd 4d": 0.81}}, "ground_state": {"method": "r²SCAN", "program": "our DFT code", "energy_above_hull_meV_per_atom": 31, "magnetic_order": "antiferromagnetic"}, "notes_on_the_results": {"notes": ["Within 1.5 eV of the Fermi level the density of states, per eV and atom and averaged over about 0.1 eV, is highest (1.59) at the lower end of that range. Within 1.5 eV of the Fermi level it is lowest (0.43) at +0.80 eV."]}, "run_times": {"this_property": ["Our DFT code, r²SCAN single point with density of states (16 atoms, 245 k-points, 1,296-point k-mesh for the density of states, spin-polarised): 91 s on 16 vCPUs (Intel Xeon)."]}}